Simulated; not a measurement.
{"formula": "NaSb", "space_group": "P2_1/c", "property": "relaxed structure and ground state", "method": {"name": "vdW-DF3-opt2", "program": "VASP 6.6.1", "in_general": "The crystal is relaxed with density functional theory in VASP, a plane-wave PAW code, using vdW-DF3-opt2, a nonlocal van der Waals functional, with spin. DFT starts from a learned potential's guess (PET-MAD or PET-OMat) where that lies near the starting structure, and from the starting structure too where the guess goes far. A few collinear magnetic orders are tried wherever a moment survives, and the relaxation keeps the starting symmetry unless such an order lowers it. All this is at 0 K, for perfectly ordered crystals, without zero-point energy, spin–orbit coupling or a Hubbard U. VASP gives the energies, forces and stresses, and our own optimiser moves the atoms and the cell, with the stress corrected for the finite cutoff."}, "structure": {"cell": {"a": 6.741, "b": 6.323, "c": 12.384, "beta": 117.18}, "sites": [["Na", "4e", 0.231, 0.0944, 0.3259], ["Na", "4e", 0.2319, 0.6645, 0.5424], ["Sb", "4e", 0.2879, 0.1633, 0.6016], ["Sb", "4e", 0.3047, 0.5915, 0.2987]], "relaxed_in": "vdW-DF3-opt2", "starting_structure": "a measured one from the Crystallography Open Database", "before_relaxation": {"space_group": "P2_1/c", "cell": {"a": 6.8, "b": 6.34, "c": 12.48, "beta": 117.6}, "sites": [["Na", "4e", 0.2108, 0.1108, 0.3251], ["Na", "4e", 0.2179, 0.6725, 0.5409], ["Sb", "4e", 0.2932, 0.1599, 0.6051], ["Sb", "4e", 0.3076, 0.6006, 0.2954]]}}, "values": {"volume_Å3_per_atom": 29.34, "density_g_per_cm3": 4.1, "formation_energy_eV_per_atom": -0.335, "band_gap_eV": 0.37, "least_direct_gap_eV": 0.57, "magnetic_order": "none"}, "measured": ["Measured at an unlisted temperature: a = 6.800 Å, b = 6.340 Å, c = 12.480 Å and β = 117.60° (Wyckoff, Crystal Structures, volume 1, 1963; COD 9008950). The relaxed volume is 1.5% smaller. In the measured cell, the relaxed fractional coordinates put every atom within 0.17 Å of its measured place."], "notes_on_the_results": {"notes": ["Relaxed NaSb: space group P2_1/c, 16 atoms in the primitive cell, 29.34 Å³ per atom, 4.10 g/cm³", "Neighbours: Na1 has 6 Sb at 3.21 to 3.36 Å and 3 Na (1 at 3.56, 1 at 3.82 and 1 at 3.88 Å). Na2 has 6 Sb at 3.22 to 3.36 Å and 4 Na at 3.49 to 3.88 Å. Sb1 has 2 Sb at 2.88 and 2.89 Å (106° apart) and 6 Na at 3.22 to 3.36 Å. Sb2 has 2 Sb at 2.88 and 2.89 Å (109° apart) and 6 Na at 3.21 to 3.36 Å.", "DFT ends in this structure both from the starting structure and from a learned potential's guess.", "Formation energy: −0.335 eV per atom, from bcc Na (space group Im-3m) and rhombohedral Sb (space group R-3m).", "Magnetism: no moments survive from a start with parallel spins.", "Band gap (vdW-DF3-opt2): 0.37 eV, indirect, from a point near k = (0.5, 0.4, 0) to a point near k = (0.27, 0, −0.02). The least direct gap is 0.57 eV, at a point near k = (0.5, 0.4, 0). Here k is in the reciprocal axes of the conventional cell."]}, "run_times": {"this_calculation": ["VASP, vdW-DF3-opt2 single point, 3 runs (16 atoms): from 52 s (12 k-points, spin-polarised, light settings) to 2.1 min (48 k-points) on 32 vCPUs, summing to 4.0 min.", "The learned potential PET-OMat, finite-difference Hessian to precondition DFT's relaxation, 2 runs (16 atoms): 11 to 12 s each on 4 vCPUs (AMD EPYC).", "VASP, vdW-DF3-opt2 relaxation, 2 runs (16 atoms): 4.1 min (12 k-points, 7 steps) and 5.8 min (24 k-points, 5 steps) on 32 vCPUs (AMD EPYC).", "VASP, vdW-DF3-opt2 single point with band energies (16 atoms, 48 k-points, bands at 237 k-points): 9.7 min on 32 vCPUs (AMD EPYC).", "Together these used 13 vCPU-hours."]}}